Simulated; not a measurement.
{"series": "A film of polar (Pca2₁) Hf₀.₅Zr₀.₅O₂, at the polar bulk's lattice, between Mo(111) electrodes", "what_changes": "the film's orientation", "about": "These values are gathered from the members' own records, and the series may have further members that aren't given here. A pair of members is compared in the methods that have both. The methods disagree on it if two put it in opposite orders, each by more than any stated margin, and it's otherwise too close to tell if one is within that margin. Signs are counted likewise. A percentage is null where the mean size is within the margin. Agreement between methods doesn't show that they're right.", "quantities": [{"quantity": "the electron barrier at the top electrode, with the polarisation pointing towards it, with HSE06's band edges, in eV", "methods_and_checks": ["Each is a shorted, periodic stack at 0 K, relaxed in r²SCAN+rVV10 in VASP from one domain, with interfaces that the learned potential PET-MAD proposed. The other methods are single points on that structure. The electrodes are strained onto the film, by amounts and in cells that can differ between members. An alloy is one ordered arrangement. A stack with an electrode of pure Fe, Co or Ni has collinear spin, and any other has no spin, even if it's magnetic. A barrier is the distance from the Fermi level to the film's band edge, extrapolated to its outermost cations along the straight line of the electrostatic potential at its middle's atoms, whose slope is the field. In a polar (001) fluorite that line is fitted with a tail from each face, which falls to 31% a plane, so its field is the one that the middle would have without the faces' distortions. The values with HSE06's edges are r²SCAN+rVV10's, moved by HSE06's shift of the edge in the film's bulk, so for one bulk their changes are r²SCAN+rVV10's own. These ideal interfaces miss our marks against measured ones, which are rough, oxidised and full of defects. Our 52 barriers with HSE06's edges are a mean of 0.6 eV (28%) off, counting three that we couldn't calculate as wholly wrong, and their changes between electrodes 0.47 eV (94%), with 71% of signs right. In GaN the Fermi level always came out too near the valence band, by up to 1.2 eV. In our own tests, HSE06 in the whole stack differed from its edges alone by a mean of 0.15 eV, and by up to 0.7 (25%). An electrode twice as thick moved two stacks' barriers by up to 0.07 eV (3%), and Quantum ESPRESSO matched VASP's PBEsol barriers to a mean of 0.01 eV (under 1%). Faces of nearly the same energy can have very different barriers, and the search can miss a lower one. Between HfO₂, Hf₀.₅Zr₀.₅O₂ and ZrO₂ on one electrode, beyond the usual shift between those films, 30% of the barriers differed by over 0.25 eV (14% of their mean), and the worst by 2.5 eV, which can reverse the change on switching. So such a difference may come from the face that was found, and not from the film or electrode."], "members": [{"member": "(001), 8 cation planes thick", "note": "Its cell has 79 Å², with an electrode strained by up to 6%. It has doubts on a distorted electrode.", "HSE06's edges on r²SCAN+rVV10's line-up": 2.81}, {"member": "(111), 6 cation planes thick", "note": "Its cell has 45 Å², with an electrode strained by up to 7%.", "HSE06's edges on r²SCAN+rVV10's line-up": 1.63}]}, {"quantity": "the electron barrier at the top electrode, with the polarisation pointing towards it, in eV", "methods_and_checks": ["Each is a shorted, periodic stack at 0 K, relaxed in r²SCAN+rVV10 in VASP from one domain, with interfaces that the learned potential PET-MAD proposed. The other methods are single points on that structure. The electrodes are strained onto the film, by amounts and in cells that can differ between members. An alloy is one ordered arrangement. A stack with an electrode of pure Fe, Co or Ni has collinear spin, and any other has no spin, even if it's magnetic. A barrier is the distance from the Fermi level to the film's band edge, extrapolated to its outermost cations along the straight line of the electrostatic potential at its middle's atoms, whose slope is the field. In a polar (001) fluorite that line is fitted with a tail from each face, which falls to 31% a plane, so its field is the one that the middle would have without the faces' distortions. These ideal interfaces miss our marks against measured ones, which are rough, oxidised and full of defects. Our 52 barriers with HSE06's edges are a mean of 0.6 eV (28%) off, counting three that we couldn't calculate as wholly wrong, and their changes between electrodes 0.47 eV (94%), with 71% of signs right. In GaN the Fermi level always came out too near the valence band, by up to 1.2 eV. In our own tests, HSE06 in the whole stack differed from its edges alone by a mean of 0.15 eV, and by up to 0.7 (25%). An electrode twice as thick moved two stacks' barriers by up to 0.07 eV (3%), and Quantum ESPRESSO matched VASP's PBEsol barriers to a mean of 0.01 eV (under 1%). Faces of nearly the same energy can have very different barriers, and the search can miss a lower one. Between HfO₂, Hf₀.₅Zr₀.₅O₂ and ZrO₂ on one electrode, beyond the usual shift between those films, 30% of the barriers differed by over 0.25 eV (14% of their mean), and the worst by 2.5 eV, which can reverse the change on switching. So such a difference may come from the face that was found, and not from the film or electrode."], "members": [{"member": "(001), 8 cation planes thick", "note": "Its cell has 79 Å², with an electrode strained by up to 6%. It has doubts on a distorted electrode.", "r²SCAN+rVV10": 2.39, "PBEsol": 2.1, "LDA": 2.05, "RPBE": 2.17, "TASK": 2.75}, {"member": "(111), 6 cation planes thick", "note": "Its cell has 45 Å², with an electrode strained by up to 7%.", "r²SCAN+rVV10": 1.2, "PBEsol": 0.99, "LDA": 0.92, "RPBE": 1.05, "TASK": 1.49}], "agreement": {"margin": 0.05, "all methods": {"on_each_member's_sign": {"agree": 2, "disagree": 0}, "on_each_pair's_order": {"agree": 1, "disagree": 0}}, "PBEsol against r²SCAN+rVV10": {"on_each_member's_sign": {"agree": 2, "disagree": 0}, "on_each_pair's_order": {"agree": 1, "disagree": 0}, "mean_difference": -0.25, "mean_absolute_difference_as_percent_of_the_mean_size": 13.9, "mean_absolute_difference_in_changes_between_members_as_percent_of_their_mean_size": 6.7}, "LDA against r²SCAN+rVV10": {"on_each_member's_sign": {"agree": 2, "disagree": 0}, "on_each_pair's_order": {"agree": 1, "disagree": 0}, "mean_difference": -0.31, "mean_absolute_difference_as_percent_of_the_mean_size": 17.3, "mean_absolute_difference_in_changes_between_members_as_percent_of_their_mean_size": 5.0}, "RPBE against r²SCAN+rVV10": {"on_each_member's_sign": {"agree": 2, "disagree": 0}, "on_each_pair's_order": {"agree": 1, "disagree": 0}, "mean_difference": -0.185, "mean_absolute_difference_as_percent_of_the_mean_size": 10.3, "mean_absolute_difference_in_changes_between_members_as_percent_of_their_mean_size": 5.9}, "TASK against r²SCAN+rVV10": {"on_each_member's_sign": {"agree": 2, "disagree": 0}, "on_each_pair's_order": {"agree": 1, "disagree": 0}, "mean_difference": 0.325, "mean_absolute_difference_as_percent_of_the_mean_size": 18.1, "mean_absolute_difference_in_changes_between_members_as_percent_of_their_mean_size": 5.9}}}, {"quantity": "the electron barrier at the top electrode, with the polarisation pointing away from it, with HSE06's band edges, in eV", "methods_and_checks": ["Each is a shorted, periodic stack at 0 K, relaxed in r²SCAN+rVV10 in VASP from one domain, with interfaces that the learned potential PET-MAD proposed. The other methods are single points on that structure. The electrodes are strained onto the film, by amounts and in cells that can differ between members. An alloy is one ordered arrangement. A stack with an electrode of pure Fe, Co or Ni has collinear spin, and any other has no spin, even if it's magnetic. A barrier is the distance from the Fermi level to the film's band edge, extrapolated to its outermost cations along the straight line of the electrostatic potential at its middle's atoms, whose slope is the field. In a polar (001) fluorite that line is fitted with a tail from each face, which falls to 31% a plane, so its field is the one that the middle would have without the faces' distortions. The values with HSE06's edges are r²SCAN+rVV10's, moved by HSE06's shift of the edge in the film's bulk, so for one bulk their changes are r²SCAN+rVV10's own. These ideal interfaces miss our marks against measured ones, which are rough, oxidised and full of defects. Our 52 barriers with HSE06's edges are a mean of 0.6 eV (28%) off, counting three that we couldn't calculate as wholly wrong, and their changes between electrodes 0.47 eV (94%), with 71% of signs right. In GaN the Fermi level always came out too near the valence band, by up to 1.2 eV. In our own tests, HSE06 in the whole stack differed from its edges alone by a mean of 0.15 eV, and by up to 0.7 (25%). An electrode twice as thick moved two stacks' barriers by up to 0.07 eV (3%), and Quantum ESPRESSO matched VASP's PBEsol barriers to a mean of 0.01 eV (under 1%). Faces of nearly the same energy can have very different barriers, and the search can miss a lower one. Between HfO₂, Hf₀.₅Zr₀.₅O₂ and ZrO₂ on one electrode, beyond the usual shift between those films, 30% of the barriers differed by over 0.25 eV (14% of their mean), and the worst by 2.5 eV, which can reverse the change on switching. So such a difference may come from the face that was found, and not from the film or electrode."], "members": [{"member": "(001), 8 cation planes thick", "note": "Its cell has 79 Å², with an electrode strained by up to 6%. It has doubts on a distorted electrode.", "HSE06's edges on r²SCAN+rVV10's line-up": 1.71}, {"member": "(111), 6 cation planes thick", "note": "Its cell has 45 Å², with an electrode strained by up to 7%.", "HSE06's edges on r²SCAN+rVV10's line-up": 1.31}]}, {"quantity": "the electron barrier at the top electrode, with the polarisation pointing away from it, in eV", "methods_and_checks": ["Each is a shorted, periodic stack at 0 K, relaxed in r²SCAN+rVV10 in VASP from one domain, with interfaces that the learned potential PET-MAD proposed. The other methods are single points on that structure. The electrodes are strained onto the film, by amounts and in cells that can differ between members. An alloy is one ordered arrangement. A stack with an electrode of pure Fe, Co or Ni has collinear spin, and any other has no spin, even if it's magnetic. A barrier is the distance from the Fermi level to the film's band edge, extrapolated to its outermost cations along the straight line of the electrostatic potential at its middle's atoms, whose slope is the field. In a polar (001) fluorite that line is fitted with a tail from each face, which falls to 31% a plane, so its field is the one that the middle would have without the faces' distortions. These ideal interfaces miss our marks against measured ones, which are rough, oxidised and full of defects. Our 52 barriers with HSE06's edges are a mean of 0.6 eV (28%) off, counting three that we couldn't calculate as wholly wrong, and their changes between electrodes 0.47 eV (94%), with 71% of signs right. In GaN the Fermi level always came out too near the valence band, by up to 1.2 eV. In our own tests, HSE06 in the whole stack differed from its edges alone by a mean of 0.15 eV, and by up to 0.7 (25%). An electrode twice as thick moved two stacks' barriers by up to 0.07 eV (3%), and Quantum ESPRESSO matched VASP's PBEsol barriers to a mean of 0.01 eV (under 1%). Faces of nearly the same energy can have very different barriers, and the search can miss a lower one. Between HfO₂, Hf₀.₅Zr₀.₅O₂ and ZrO₂ on one electrode, beyond the usual shift between those films, 30% of the barriers differed by over 0.25 eV (14% of their mean), and the worst by 2.5 eV, which can reverse the change on switching. So such a difference may come from the face that was found, and not from the film or electrode."], "members": [{"member": "(001), 8 cation planes thick", "note": "Its cell has 79 Å², with an electrode strained by up to 6%. It has doubts on a distorted electrode.", "r²SCAN+rVV10": 1.29, "PBEsol": 1.07, "LDA": 1.02, "RPBE": 1.12, "TASK": 1.52}, {"member": "(111), 6 cation planes thick", "note": "Its cell has 45 Å², with an electrode strained by up to 7%.", "r²SCAN+rVV10": 0.89, "PBEsol": 0.74, "LDA": 0.69, "RPBE": 0.79, "TASK": 1.12}], "agreement": {"margin": 0.05, "all methods": {"on_each_member's_sign": {"agree": 2, "disagree": 0}, "on_each_pair's_order": {"agree": 1, "disagree": 0}}, "PBEsol against r²SCAN+rVV10": {"on_each_member's_sign": {"agree": 2, "disagree": 0}, "on_each_pair's_order": {"agree": 1, "disagree": 0}, "mean_difference": -0.185, "mean_absolute_difference_as_percent_of_the_mean_size": 17.0, "mean_absolute_difference_in_changes_between_members_as_percent_of_their_mean_size": 17.5}, "LDA against r²SCAN+rVV10": {"on_each_member's_sign": {"agree": 2, "disagree": 0}, "on_each_pair's_order": {"agree": 1, "disagree": 0}, "mean_difference": -0.235, "mean_absolute_difference_as_percent_of_the_mean_size": 21.6, "mean_absolute_difference_in_changes_between_members_as_percent_of_their_mean_size": 17.5}, "RPBE against r²SCAN+rVV10": {"on_each_member's_sign": {"agree": 2, "disagree": 0}, "on_each_pair's_order": {"agree": 1, "disagree": 0}, "mean_difference": -0.135, "mean_absolute_difference_as_percent_of_the_mean_size": 12.4, "mean_absolute_difference_in_changes_between_members_as_percent_of_their_mean_size": 17.5}, "TASK against r²SCAN+rVV10": {"on_each_member's_sign": {"agree": 2, "disagree": 0}, "on_each_pair's_order": {"agree": 1, "disagree": 0}, "mean_difference": 0.23, "mean_absolute_difference_as_percent_of_the_mean_size": 21.1, "mean_absolute_difference_in_changes_between_members_as_percent_of_their_mean_size": 0.0}}}, {"quantity": "the upward polarisation in the film's middle, as a share of the bulk's at the same strain, after relaxing from the upward state", "methods_and_checks": ["Each is a shorted, periodic stack at 0 K, relaxed in r²SCAN+rVV10 in VASP from one domain, with interfaces that the learned potential PET-MAD proposed. The other methods are single points on that structure. The electrodes are strained onto the film, by amounts and in cells that can differ between members. An alloy is one ordered arrangement. A stack with an electrode of pure Fe, Co or Ni has collinear spin, and any other has no spin, even if it's magnetic. The barriers' changes on switching also miss our mark. Eight are a mean of 0.7 eV (130%) from measured ones, which is worse than guessing no change. SrRuO₃'s screening length on BaTiO₃ is 2.1 and 3.4 times two measured ones. An electrode twice as thick moved two stacks' changes by 0.05 eV (14 and 10%). Faces of nearly the same energy can have very different barriers, and the search can miss a lower one. Between HfO₂, Hf₀.₅Zr₀.₅O₂ and ZrO₂ on one electrode, beyond the usual shift between those films, 30% of the barriers differed by over 0.25 eV (14% of their mean), and the worst by 2.5 eV, which can reverse the change on switching. So such a difference may come from the face that was found, and not from the film or electrode."], "members": [{"member": "(001), 8 cation planes thick", "note": "Its cell has 79 Å², with an electrode strained by up to 6%. It has doubts on a distorted electrode.", "r²SCAN+rVV10": 1.18}, {"member": "(111), 6 cation planes thick", "note": "Its cell has 45 Å², with an electrode strained by up to 7%.", "r²SCAN+rVV10": 1.14}]}, {"quantity": "the top electrode's electron barrier with the polarisation pointing away from it, less that with it pointing towards it, in eV", "methods_and_checks": ["Each is a shorted, periodic stack at 0 K, relaxed in r²SCAN+rVV10 in VASP from one domain, with interfaces that the learned potential PET-MAD proposed. The other methods are single points on that structure. The electrodes are strained onto the film, by amounts and in cells that can differ between members. An alloy is one ordered arrangement. A stack with an electrode of pure Fe, Co or Ni has collinear spin, and any other has no spin, even if it's magnetic. A barrier is the distance from the Fermi level to the film's band edge, extrapolated to its outermost cations along the straight line of the electrostatic potential at its middle's atoms, whose slope is the field. In a polar (001) fluorite that line is fitted with a tail from each face, which falls to 31% a plane, so its field is the one that the middle would have without the faces' distortions. A cubic electrode on a perovskite starts from one registry in both polarities, and otherwise each polarity has its own lowest interfaces. A change in their bonding can outweigh the imperfect screening, and reverse the sign. The barriers' changes on switching also miss our mark. Eight are a mean of 0.7 eV (130%) from measured ones, which is worse than guessing no change. SrRuO₃'s screening length on BaTiO₃ is 2.1 and 3.4 times two measured ones. An electrode twice as thick moved two stacks' changes by 0.05 eV (14 and 10%). Faces of nearly the same energy can have very different barriers, and the search can miss a lower one. Between HfO₂, Hf₀.₅Zr₀.₅O₂ and ZrO₂ on one electrode, beyond the usual shift between those films, 30% of the barriers differed by over 0.25 eV (14% of their mean), and the worst by 2.5 eV, which can reverse the change on switching. So such a difference may come from the face that was found, and not from the film or electrode."], "members": [{"member": "(001), 8 cation planes thick", "note": "Its cell has 79 Å², with an electrode strained by up to 6%. It has doubts on a distorted electrode.", "r²SCAN+rVV10": -1.1, "PBEsol": -1.02, "LDA": -1.02, "RPBE": -1.05, "TASK": -1.22}, {"member": "(111), 6 cation planes thick", "note": "Its cell has 45 Å², with an electrode strained by up to 7%.", "r²SCAN+rVV10": -0.31, "PBEsol": -0.25, "LDA": -0.23, "RPBE": -0.26, "TASK": -0.37}], "agreement": {"margin": 0.05, "all methods": {"on_each_member's_sign": {"agree": 2, "disagree": 0}, "on_each_pair's_order": {"agree": 1, "disagree": 0}}, "PBEsol against r²SCAN+rVV10": {"on_each_member's_sign": {"agree": 2, "disagree": 0}, "on_each_pair's_order": {"agree": 1, "disagree": 0}, "mean_difference": 0.07, "mean_absolute_difference_as_percent_of_the_mean_size": 9.9, "mean_absolute_difference_in_changes_between_members_as_percent_of_their_mean_size": 2.5}, "LDA against r²SCAN+rVV10": {"on_each_member's_sign": {"agree": 2, "disagree": 0}, "on_each_pair's_order": {"agree": 1, "disagree": 0}, "mean_difference": 0.08, "mean_absolute_difference_as_percent_of_the_mean_size": 11.3, "mean_absolute_difference_in_changes_between_members_as_percent_of_their_mean_size": 0.0}, "RPBE against r²SCAN+rVV10": {"on_each_member's_sign": {"agree": 2, "disagree": 0}, "on_each_pair's_order": {"agree": 1, "disagree": 0}, "mean_difference": 0.05, "mean_absolute_difference_as_percent_of_the_mean_size": 7.1, "mean_absolute_difference_in_changes_between_members_as_percent_of_their_mean_size": 0.0}, "TASK against r²SCAN+rVV10": {"on_each_member's_sign": {"agree": 2, "disagree": 0}, "on_each_pair's_order": {"agree": 1, "disagree": 0}, "mean_difference": -0.09, "mean_absolute_difference_as_percent_of_the_mean_size": 12.8, "mean_absolute_difference_in_changes_between_members_as_percent_of_their_mean_size": 7.6}}}, {"quantity": "the top electrode's effective screening length, in Å", "methods_and_checks": ["Each is a shorted, periodic stack at 0 K, relaxed in r²SCAN+rVV10 in VASP from one domain, with interfaces that the learned potential PET-MAD proposed. The other methods are single points on that structure. The electrodes are strained onto the film, by amounts and in cells that can differ between members. An alloy is one ordered arrangement. A stack with an electrode of pure Fe, Co or Ni has collinear spin, and any other has no spin, even if it's magnetic. A barrier is the distance from the Fermi level to the film's band edge, extrapolated to its outermost cations along the straight line of the electrostatic potential at its middle's atoms, whose slope is the field. In a polar (001) fluorite that line is fitted with a tail from each face, which falls to 31% a plane, so its field is the one that the middle would have without the faces' distortions. The effective screening length is ε₀ times the barrier's change on switching, over the displacement field's. A cubic electrode on a perovskite starts from one registry in both polarities, and otherwise each polarity has its own lowest interfaces. A change in their bonding can outweigh the imperfect screening, and reverse the sign. The barriers' changes on switching also miss our mark. Eight are a mean of 0.7 eV (130%) from measured ones, which is worse than guessing no change. SrRuO₃'s screening length on BaTiO₃ is 2.1 and 3.4 times two measured ones. An electrode twice as thick moved two stacks' changes by 0.05 eV (14 and 10%). Faces of nearly the same energy can have very different barriers, and the search can miss a lower one. Between HfO₂, Hf₀.₅Zr₀.₅O₂ and ZrO₂ on one electrode, beyond the usual shift between those films, 30% of the barriers differed by over 0.25 eV (14% of their mean), and the worst by 2.5 eV, which can reverse the change on switching. So such a difference may come from the face that was found, and not from the film or electrode."], "members": [{"member": "(001), 8 cation planes thick", "note": "Its cell has 79 Å², with an electrode strained by up to 6%. It has doubts on a distorted electrode.", "r²SCAN+rVV10": -0.072}, {"member": "(111), 6 cation planes thick", "note": "Its cell has 45 Å², with an electrode strained by up to 7%.", "r²SCAN+rVV10": -0.037}]}, {"quantity": "the field along the polarisation, in MV/cm", "methods_and_checks": ["Each is a shorted, periodic stack at 0 K, relaxed in r²SCAN+rVV10 in VASP from one domain, with interfaces that the learned potential PET-MAD proposed. The other methods are single points on that structure. The electrodes are strained onto the film, by amounts and in cells that can differ between members. An alloy is one ordered arrangement. A stack with an electrode of pure Fe, Co or Ni has collinear spin, and any other has no spin, even if it's magnetic. A barrier is the distance from the Fermi level to the film's band edge, extrapolated to its outermost cations along the straight line of the electrostatic potential at its middle's atoms, whose slope is the field. In a polar (001) fluorite that line is fitted with a tail from each face, which falls to 31% a plane, so its field is the one that the middle would have without the faces' distortions. A cubic electrode on a perovskite starts from one registry in both polarities, and otherwise each polarity has its own lowest interfaces. A change in their bonding can outweigh the imperfect screening, and reverse the sign. The barriers' changes on switching also miss our mark. Eight are a mean of 0.7 eV (130%) from measured ones, which is worse than guessing no change. SrRuO₃'s screening length on BaTiO₃ is 2.1 and 3.4 times two measured ones. An electrode twice as thick moved two stacks' changes by 0.05 eV (14 and 10%). Faces of nearly the same energy can have very different barriers, and the search can miss a lower one. Between HfO₂, Hf₀.₅Zr₀.₅O₂ and ZrO₂ on one electrode, beyond the usual shift between those films, 30% of the barriers differed by over 0.25 eV (14% of their mean), and the worst by 2.5 eV, which can reverse the change on switching. So such a difference may come from the face that was found, and not from the film or electrode."], "members": [{"member": "(001), 8 cation planes thick", "note": "Its cell has 79 Å², with an electrode strained by up to 6%. It has doubts on a distorted electrode.", "r²SCAN+rVV10": 6.28, "PBEsol": 5.85, "LDA": 5.84, "RPBE": 5.97, "TASK": 6.99}, {"member": "(111), 6 cation planes thick", "note": "Its cell has 45 Å², with an electrode strained by up to 7%.", "r²SCAN+rVV10": 2.12, "PBEsol": 1.68, "LDA": 1.59, "RPBE": 1.79, "TASK": 2.48}], "agreement": {"margin": 0.3, "all methods": {"on_each_member's_sign": {"agree": 2, "disagree": 0}, "on_each_pair's_order": {"agree": 1, "disagree": 0}}, "PBEsol against r²SCAN+rVV10": {"on_each_member's_sign": {"agree": 2, "disagree": 0}, "on_each_pair's_order": {"agree": 1, "disagree": 0}, "mean_difference": -0.435, "mean_absolute_difference_as_percent_of_the_mean_size": 10.4, "mean_absolute_difference_in_changes_between_members_as_percent_of_their_mean_size": 0.2}, "LDA against r²SCAN+rVV10": {"on_each_member's_sign": {"agree": 2, "disagree": 0}, "on_each_pair's_order": {"agree": 1, "disagree": 0}, "mean_difference": -0.485, "mean_absolute_difference_as_percent_of_the_mean_size": 11.5, "mean_absolute_difference_in_changes_between_members_as_percent_of_their_mean_size": 2.2}, "RPBE against r²SCAN+rVV10": {"on_each_member's_sign": {"agree": 2, "disagree": 0}, "on_each_pair's_order": {"agree": 1, "disagree": 0}, "mean_difference": -0.32, "mean_absolute_difference_as_percent_of_the_mean_size": 7.6, "mean_absolute_difference_in_changes_between_members_as_percent_of_their_mean_size": 0.5}, "TASK against r²SCAN+rVV10": {"on_each_member's_sign": {"agree": 2, "disagree": 0}, "on_each_pair's_order": {"agree": 1, "disagree": 0}, "mean_difference": 0.535, "mean_absolute_difference_as_percent_of_the_mean_size": 12.7, "mean_absolute_difference_in_changes_between_members_as_percent_of_their_mean_size": 8.4}}}]}